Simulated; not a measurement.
{"formula": "HfPd6Cu2", "space_group": "C2/m", "property": "electric field gradients and quadrupole couplings", "method": {"name": "r²SCAN", "program": "our DFT code", "known_error": "In our tests on 74 crystals, 83 quadrupole couplings of various elements lay typically 10% from the measured ones, and within 25% four times in five, though small ones can be far off."}, "notes": ["The gradients are for atoms at rest. Vzz is the tensor's principal value of largest size. A coupling is the size of eQVzz/h, for the isotope's tabulated quadrupole moment Q (Stone, IAEA, INDC(NDS)-0833, 2021). A site's number counts its element's sites in the structure's order.", "Spin–orbit coupling is left out, which can move the gradients at and beside Hf. In our tests it moved some heavy elements' by next to nothing, and Bi's in Bi₂Se₃ by over half."], "caution": "Some of these results are doubtful; see the notes after them.", "structure": {"cell": {"a": 8.572, "b": 3.959, "c": 8.151, "beta": 106.58}, "sites": [["Hf", "2a", 0, 0, 0], ["Pd", "4i", 0.0064, 0, 0.3256], ["Pd", "4i", 0.3353, 0, 0.4464], ["Pd", "4i", 0.3377, 0, 0.1122], ["Cu", "4i", 0.321, 0, 0.7672]], "relaxed_in": "r²SCAN", "starting_structure": "a calculated one from the Alexandria database"}, "values": {"sites": {"Hf": {"Vzz_1e21_V_per_m2": -8.06, "asymmetry": 0.18, "isotope": "177Hf", "quadrupole_coupling_size_MHz": 657, "highest_NQR_line_MHz": 140}, "Pd1": {"Vzz_1e21_V_per_m2": 9.02, "asymmetry": 0.1, "isotope": "105Pd", "quadrupole_coupling_size_MHz": 144, "highest_NQR_line_MHz": 43.1}, "Pd2": {"Vzz_1e21_V_per_m2": 1.35, "asymmetry": 0.95, "isotope": "105Pd", "quadrupole_coupling_size_MHz": 21.6, "highest_NQR_line_MHz": 5.76}, "Pd3": {"Vzz_1e21_V_per_m2": 8.56, "asymmetry": 0.43, "isotope": "105Pd", "quadrupole_coupling_size_MHz": 137, "highest_NQR_line_MHz": 39.6}, "Cu": {"Vzz_1e21_V_per_m2": -2.24, "asymmetry": 0.48, "Vzz_axis": "at 36° to its shortest bond (to Pd)", "isotope": "63Cu", "quadrupole_coupling_size_MHz": 11.9, "highest_NQR_line_MHz": 6.2}}}, "ground_state": {"method": "r²SCAN", "program": "our DFT code", "energy_above_hull_meV_per_atom": 75, "magnetic_order": "none"}, "notes_on_the_results": {"notes": ["By Löwdin's projections, Cu's d orbitals hold 9.75 electrons, and dxy + dx²−y² − (dxz + dyz)/2 − dz² is −0.02, with z along the axis of Vzz. These counts move charge from anions to cations, so they compare only between sites with like neighbours, and to about 0.03 electron. A positive imbalance makes Vzz more positive, but uneven p orbitals, which aren't counted, often outweigh it.", "The gradient at Pd1, Pd2 and Pd3 is what is left of large parts that cancel. In our repeats of gradients over 0.3 × 10²¹ V/m² that passed our other checks, our DFT code's and VASP's sizes differed by over a quarter at 3 of 36 sites of Pd and 12 of 55 of Pt.", "At Hf, Pd1, Pd2 and Pd3, a coarser mesh of k-points may change the gradient by up to a quarter, or by 0.04 × 10²¹ V/m² where it is small.", "Where the asymmetry is near 1, Vzz's sign and axis say little."]}, "run_times": {"this_property": ["Our DFT code, r²SCAN single point with electric field gradients, 2 runs (9 atoms): 35 s (1,512 k-points) and 57 s (3,072 k-points) on 16 vCPUs (AMD EPYC).", "Our DFT code, r²SCAN single point (9 atoms, 675 k-points): 17 s on 16 vCPUs (AMD EPYC).", "Together these used 29 vCPU-minutes."]}}